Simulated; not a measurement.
{"formula": "Ba3AlN3", "space_group": "P6_3/m", "property": "spin–orbit splittings at the band edges", "method": {"name": "r²SCAN with spin–orbit coupling", "program": "dft", "known_error": "In our tests on 11 semiconductors with no atom heavier than tellurium, r²SCAN's split-off energies were typically 5% under the measured ones (in Carrier and Wei, arXiv:cond-mat/0403409), while its gaps are usually too narrow, and its spin splittings have had only one test against measurement (Sakano et al., arXiv:1205.3005)."}, "notes": ["The bands, and so the gap, were made self-consistent with spin–orbit coupling, with no atom moved.", "The crystal has an inversion, which with time reversal keeps every level twofold, so no band's spins are split."], "values": {"r²SCAN_gap_without_the_coupling_eV": 0.56, "r²SCAN_gap_with_the_coupling_eV": 0.56, "valence_top_at": "K", "conduction_bottom_at": "Γ", "valence_spin_splitting_meV": 0, "valence_spin_splitting_coefficient_α_eV_Å": 0, "conduction_spin_splitting_meV": 0, "conduction_spin_splitting_coefficient_α_eV_Å": 0}, "structure": {"cell": {"a": 8.16, "c": 5.632}, "sites": [["Ba", "6h", 0.3623, 0.0647, 0.25], ["Al", "2c", "1/3", "2/3", 0.25], ["N", "6h", 0.1211, 0.6915, 0.25]], "relaxed_in": "r²SCAN", "starting_structure": "a calculated one from the Materials Project"}, "ground_state": {"method": "r²SCAN", "program": "dft", "energy_above_hull_meV_per_atom": 79, "magnetic_order": "none"}, "notes_on_the_results": {"notes": ["Without the coupling, neither edge is a threefold level that lies clear of the other bands, so no split-off energy is given.", "The remaining notes are on the crystal's structure and ground state.", "Another structure of this formula, one built by analogy with a form of Ca₃AlN₃, in space group P2_1/c, lies 22 meV per atom below the crystal.", "At its size, the gap in r²SCAN is typically 20 to 40% too narrow, by our tests, and can be under half the real one."]}, "run_times": {"this_property": ["r²SCAN+SOC single point with band energies (14 atoms, 80 k-points, with a search for the band edges over many further k-points): 13 s on 16 vCPUs (AMD EPYC)."]}}